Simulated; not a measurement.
{"formula": "C6H13O3PSe", "space_group": "Cc", "property": "effective masses", "method": {"name": "r²SCAN+rVV10 without spin–orbit coupling or phonons, as the bare bands' conductivity masses, averaged over each edge's carriers at 300 K", "program": "The DFT code and BoltzTraP2 26.3.1"}, "notes": ["A carrier's mass is the harmonic mean over directions.", "The distance to the next band is the least at one k-point, among the states within 0.1 eV of the edge.", "A density-of-states mass gives the effective density of states at 300 K, and can lie under the conductivity mass where a band isn't parabolic.", "Values are capped at 50 mₑ. A heavier mass is only rough, and the interpolation's noise can make it far too light.", "Coordinates of k are in the reciprocal axes of the conventional cell.", "The remaining notes are on the crystal's structure and ground state.", "In a crystal of molecules, the gap in r²SCAN+rVV10 was typically 35 to 45% narrower than by G₀W₀ in our tests."], "caution": "Some of these results are doubtful; see the notes after them.", "values": {"electron_mass_mₑ": 3.0, "electron_masses_by_direction_mₑ": {"at 5° from the normal to the ab plane": 2.2, "along b": 2.9, "at 5° from a": 4.8}, "electron_density_of_states_mass_mₑ": 4.1, "effective_density_of_conduction_states_at_300_K_per_cm3": 2.1e+20, "conduction_bottom_at": "near k = (0.21, 0, −0.13)", "distance_to_the_next_conduction_band_eV": 0.02, "hole_mass_mₑ": "over 50", "hole_masses_by_direction_mₑ": {"at 8° from c": 36, "at 8° from the normal to the bc plane": "over 50", "along b": "over 50"}, "hole_density_of_states_mass_mₑ": 23, "effective_density_of_valence_states_at_300_K_per_cm3": 2.7e+21, "valence_top_at": "near k = (0, 0.38, 0)", "distance_to_the_next_valence_band_eV": 0.0}, "structure": {"cell": {"a": 9.184, "b": 9.3, "c": 11.185, "beta": 100.69}, "sites": [["C", "4a", 0, 0.0193, 0], ["C", "4a", 0.0265, 0.4646, 0.275], ["C", "4a", 0.0897, 0.0627, 0.607], ["C", "4a", 0.1027, 0.1189, 0.9459], ["C", "4a", 0.3751, 0.3963, 0.5413], ["C", "4a", 0.437, 0.4111, 0.9007], ["H", "4a", 0.0252, 0.1522, 0.3729], ["H", "4a", 0.0183, 0.127, 0.6536], ["H", "4a", 0.0528, 0.4449, 0.8367], ["H", "4a", 0.039, 0.1865, 0.8755], ["H", "4a", 0.1245, 0.3994, 0.2729], ["H", "4a", 0.1728, 0.1322, 0.5777], ["H", "4a", 0.1845, 0.0571, 0.9078], ["H", "4a", 0.3009, 0.4704, 0.5765], ["H", "4a", 0.3119, 0.3368, 0.4648], ["H", "4a", 0.3594, 0.3387, 0.9334], ["H", "4a", 0.3777, 0.468, 0.821], ["H", "4a", 0.4182, 0.3195, 0.613], ["H", "4a", 0.4382, 0.1005, 0.7996], ["P", "4a", 0.2716, 0.1537, 0.1587], ["O", "4a", 0.1662, 0.0358, 0.1995], ["O", "4a", 0.1822, 0.2189, 0.0364], ["O", "4a", 0.3138, 0.2632, 0.2536], ["Se", "4a", 0.4627, 0.0364, 0.1079]], "relaxed_in": "r²SCAN+rVV10", "starting_structure": "a measured one from the Crystallography Open Database"}, "ground_state": {"method": "r²SCAN+rVV10", "program": "dft", "energy_above_hull_meV_per_atom": 116, "magnetic_order": "none"}, "notes_on_the_results": {"notes": ["The valence band comes within 0.02 eV of its top at a point near k = (0.21, 0, −0.13) too.", "Holes, whose edge lies at a point near k = (0, 0.38, 0): 36.5 mₑ at 8° from c, 63 at 8° from the normal to the bc plane and 220 along b, with a harmonic mean of 63. Their band comes within 0.02 eV of that edge at a point near k = (0.21, 0, −0.13), where the gap counts as direct. Their density-of-states mass, with all bands and valleys, is 22.8 mₑ. At the edge's own wavevector, the next band lies 0.06 eV lower. Among the states within 0.1 eV of the edge, that vertical distance falls to zero."], "on_the_method": {"known_error": "We have no test on crystals of molecules or on bands as narrow as its holes', whose masses depend strongly on the functional, and whose real carriers often hop as small polarons."}}, "run_times": {"this_property": ["r²SCAN+rVV10 single point with band energies, 7 runs (48 atoms, 24 k-points): from 9 s (bands at 2 k-points) to 1.7 min (bands at 320 k-points) on 16 vCPUs (AMD EPYC), summing to 6.1 min.", "BoltzTraP2, band interpolation and Boltzmann transport (48 atoms, 4 bands, 551 irreducible k-points): 14 s on 4 vCPUs (AMD EPYC).", "Together these used 99 vCPU-minutes."]}}